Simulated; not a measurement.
{"formula": "WMo2", "space_group": "Cmcm", "property": "electric field gradients and quadrupole couplings", "method": {"name": "r²SCAN", "program": "dft", "known_error": "In our tests on 74 crystals, 83 quadrupole couplings of various elements lay typically 10% from the measured ones, and within 25% four times in five, though small ones can be far off."}, "notes": ["The gradients are for atoms at rest. Vzz is the tensor's principal value of largest size. A coupling is the size of eQVzz/h, for the isotope's tabulated quadrupole moment Q (Stone, IAEA, INDC(NDS)-0833, 2021). A site's number counts its element's sites in the structure's order.", "Spin–orbit coupling is left out, which can move the gradients at and beside W. In our tests it moved some heavy elements' by next to nothing, and Bi's in Bi₂Se₃ by over half."], "caution": "Some of these results are doubtful; see the notes after them.", "structure": {"cell": {"a": 3.157, "b": 13.389, "c": 4.465}, "sites": [["W", "4c", 0, 0.0834, 0.25], ["Mo", "4c", 0, 0.4167, 0.25], ["Mo", "4c", 0, 0.7498, 0.25]], "relaxed_in": "r²SCAN", "starting_structure": "a calculated one from the Alexandria database"}, "values": {"sites": {"W": {"Vzz_1e21_V_per_m2": null}, "Mo1": {"Vzz_1e21_V_per_m2": 0.89, "asymmetry": 0.8, "Vzz_axis": "along b", "isotope": "95Mo", "quadrupole_coupling_size_MHz": 0.471, "highest_NQR_line_MHz": 0.129}, "Mo2": {"Vzz_1e21_V_per_m2": -0.55, "asymmetry": 0.81, "Vzz_axis": "along b", "isotope": "95Mo", "quadrupole_coupling_size_MHz": 0.291, "highest_NQR_line_MHz": 0.079}}}, "ground_state": {"method": "r²SCAN", "program": "dft", "energy_above_hull_meV_per_atom": 7, "magnetic_order": "none"}, "notes_on_the_results": {"notes": ["In 10²¹ V/m², Vzz comes out as −0.44 (asymmetry 0.69) at W. That isn't given as a value, since it changes much with the k-points.", "At Mo1, a coarser mesh of k-points changes the gradient by 15%.", "At Mo2, a coarser mesh of k-points changes the gradient by 25%.", "By Löwdin's projections, Mo1's d orbitals hold 5.30 electrons, and dxy + dx²−y² − (dxz + dyz)/2 − dz² is +0.03, with z along the axis of Vzz; Mo2's d orbitals hold 5.25 electrons, and dxy + dx²−y² − (dxz + dyz)/2 − dz² is −0.01, with z along the axis of Vzz. These counts move charge from anions to cations, so they compare only between sites with like neighbours, and to about 0.03 electron. A positive imbalance makes Vzz more positive, but uneven p orbitals, which aren't counted, often outweigh it.", "Where the asymmetry is near 1, Vzz's sign and axis say little."]}, "run_times": {"this_property": ["r²SCAN single point with electric field gradients (6 atoms, 3,888 k-points): 12 s on 16 vCPUs (AMD EPYC).", "r²SCAN single point with electric field gradients (6 atoms, 1,920 k-points): 17 s on 4 vCPUs (AMD EPYC).", "r²SCAN single point (6 atoms, 972 k-points): 13 s on 4 vCPUs (AMD EPYC).", "Together these used 5.2 vCPU-minutes."]}}